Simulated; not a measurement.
{"formula": "MoN", "space_group": "P-6m2", "property": "dilute substitutional solute", "of": {"solute": "Ti", "on_the_site_of": "Mo"}, "method": {"name": "r²SCAN supercell, relaxed in a fixed cell and corrected for its strain", "program": "dft", "known_error": "In pure non-magnetic metals, plain r²SCAN missed 22 measured heats of solution by 0.13 eV on average and up to 0.5, 32 changes of volume by 0.6 Å³ and up to 3.8, with transition metals' the worst, and 18 bindings with a vacancy by 0.07 eV and up to 0.2, and all three heats at saturation were 0.3 to 0.7 eV too high; no compound was checked."}, "notes": ["One atom of Ti took the place of one of Mo in a supercell of 64 atoms that repeats every 9.5 Å, and the atoms were relaxed in the fixed cell."], "caution": "The crystal's structure or ground state is in some doubt; see the notes after the results.", "values": {"replaces": "Mo", "heat_of_solution_from_its_element_eV": -3.58, "chemical_potential_of_the_replaced_atom_for_that_heat_from_its_element_eV": 0.0, "heat_of_solution_at_saturation_eV": -0.79, "change_of_volume_Å3_per_solute_atom": -1.5}, "structure": {"cell": {"a": 2.862, "c": 2.84}, "sites": [["Mo", "1a", 0, 0, 0], ["N", "1d", "1/3", "2/3", 0.5]], "relaxed_in": "r²SCAN", "starting_structure": "a calculated one from the Open Quantum Materials Database"}, "ground_state": {"method": "r²SCAN", "program": "dft", "energy_above_hull_meV_per_atom": 140, "magnetic_order": "none"}, "notes_on_the_results": {"notes": ["Its heat of solution on Mo is −3.58 eV, counted from ω-Ti (space group P6/mmm, lower in r²SCAN than its usual form), so dissolving it gives off heat. By these energies the host lies above a mixture of other phases, and so can't grow in equilibrium. The conditions that those would set stand in for its growth, with a chemical potential, counted from the element at 0 K, of 0.00 eV for Mo. At saturation the heat on Mo is −0.79 eV, with chemical potentials, counted from the elements at 0 K, of −2.80 eV for Ti and 0.00 eV for Mo, in equilibrium with elemental Mo, solid Mo₅N₆ (structure by analogy) and solid TiN from the Materials Project. That heat depends on how stable solid Mo₅N₆ really is, for which only a predicted structure was used. With little or no cost even then, it may dissolve far beyond the dilute limit, or form a compound that isn't listed. The other elements' sites weren't calculated, and may be cheaper. The host lies 140 meV per atom above its competing phases of other formulas, and is taken as level with them for the chemical potentials, which is a convention: setting them by the host and some of those phases could move a heat by many times that much.", "Relaxing moves the nearest atoms: 6 N by 0.03 Å inwards. The Ti stays on the site, and as nearest neighbours has 6 N at 2.15 Å. By the cell's stress and the host's bulk modulus, each atom of Ti would shrink the crystal by 1.5 Å³, or 15% of a mean atom's volume. The Ti has next to no moment.", "No site between the atoms was calculated. The cell was relaxed again after the Ti had been pushed 0.3 Å off its place, so that no symmetry could hold it. That gained no more than 0.02 eV. A lower form may still have been missed. Zero-point motion and the entropy of vibrations are left out.", "The remaining notes are on the crystal's structure and ground state.", "Another structure of this formula, a measured one (COD 1532798) in space group P6_3mc, lies 107 meV per atom below the crystal."]}, "run_times": {"this_property": ["Choice of a supercell: 4 s on 16 vCPUs (AMD EPYC).", "r²SCAN single point (2 atoms, 6,912 k-points): 7 s on 4 vCPUs (Intel Xeon 6975P-C).", "r²SCAN single point, 2 runs (2 atoms, 6,912 k-points): 12 to 14 s each on 4 vCPUs (AMD EPYC).", "r²SCAN single point, 2 runs (64 atoms): 43 s (3×3×3 k-mesh, spin-polarised) and 80 s (6×6×6 k-mesh) on 16 vCPUs (AMD EPYC).", "r²SCAN relaxation in a fixed cell, 3 runs (64 atoms, 3×3×3 k-mesh): from 35 s to 54 s (both of those: 5 steps) on 16 vCPUs (AMD EPYC), summing to 2.1 min.", "Together these used 69 vCPU-minutes.", "Its runs, timed or not, include those on the perfect crystal, but not any shared ones behind its elements' energies and its competing phases."]}}